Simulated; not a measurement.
{"formula": "KTaO3", "space_group": "Pm-3m", "property": "the optical frequencies, with the atoms that move in each", "method": {"name": "lattice dynamics at Γ, starting from the crystal as relaxed in LDA", "program": "our DFT code", "run_in": "LDA", "as_run": ["Our DFT code calculated the vibrations at Γ by perturbation theory in LDA, for the relaxed crystal."], "in_general": "The harmonic frequencies at the zone centre of the primitive cell are calculated in the ground state's own method and magnetic order, for a metal or an insulator. They leave out the longitudinal shift, anharmonicity and the rest of the zone, so they can't show that a crystal is stable. Against 15 or more crystals' measurements, r²SCAN's and HSE06's highest frequency was typically 2 or 3% off, more if soft. Our DFT code gives the force constants, or VASP the forces on displaced atoms, from which our own scripts take them. The scripts impose the crystal's symmetry and the acoustic sum rule, and find the modes."}, "notes": ["Our DFT code calculated the vibrations at Γ by perturbation theory in LDA, for the relaxed crystal."], "values": {"lowest_optical_vibration_at_Γ_in_cm⁻¹": 93, "highest_vibration_at_Γ_without_the_longitudinal_shift_in_cm⁻¹": 553}, "structure": {"cell": {"a": 3.952}, "sites": [["K", "1a", 0, 0, 0], ["Ta", "1b", 0.5, 0.5, 0.5], ["O", "3c", 0, 0.5, 0.5]], "relaxed_in": "LDA", "starting_structure": "a measured one from the Crystallography Open Database"}, "notes_on_the_results": {"notes": ["Optical vibrations at Γ in cm⁻¹, each with the element that has the largest share of its kinetic energy: 93 (×3, 70% O), 181 (×3, 82% K), 246 (×3, 100% O), 553 (×3, 100% O). In a polar crystal these are the transverse frequencies.", "Each element's frequency in cm⁻¹, if one of its atoms moved in every primitive cell, all in step, with the other atoms held, as a root mean square over sites and directions: K 165, Ta 68 and O 354. That leaves out the forces between an atom and its own copies, the nearest 4.0 Å away, so an atom that moved alone could be far faster. The root mean square of all the frequencies at Γ, with the three acoustic ones as zero, is 286 cm⁻¹."]}, "run_times": {"this_calculation": ["Our DFT code, LDA DFPT Γ-point phonons with their ground state (5 atoms, 256 k-points): 13 s on 4 vCPUs (AMD EPYC)."]}}